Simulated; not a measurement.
{"step": "Al(acac)Cl* → AlCl* + acac*", "abbreviations": {"acac": "acetylacetonate, C5H7O2"}, "face": "RuAl(100)", "about": "Part of a network of reactions for the thermal atomic layer deposition of RuAl on itself. The slab was cut from the crystal at rev-vdW-DF2's lattice (a = 2.993 Å), and is 8.8 Å thick, with its lowest 57% of atoms held and Al outermost. In rev-vdW-DF2 it had the lowest surface energy of 8 endings of 5 low-index faces that aren't polar, each in its smallest cell, at chemical potentials midway between those of the film's equilibria with its two neighbouring solids. In rev-vdW-DF2's tests of this slab with Cl, CO and an adatom, a finer k-mesh than the energies' moved an energy of adsorption by up to 0.02 eV (0.9%), a wider cell (where the site was the same) by 0.02 eV (0.9%), and more held layers by 0.02 eV (1.2%), where the percentages are of those energies' mean size.", "method": "Plane-wave PAW DFT in our DFT code. rev-vdW-DF2 made the structures and vibrations, from starts that learned potentials proposed, and r²SCAN+rVV10, optB88-vdW and RPBE are single points on those structures. optB88-vdW is close kin to rev-vdW-DF2, so their agreement shows little, and RPBE has no dispersion, so it binds large fragments too weakly. A star marks what is adsorbed. Each fragment is alone in its cell on a clean face, where a film that grows is crowded and rough. Energies are electronic, with no zero-point energy unless they say so. The slab is Al48Ru36, with its lowest 48 atoms held, in a cell of 1.07 nm² by 27.5 Å, with a dipole correction. Its k-mesh is 2×2 shifted for structures and 3×3 for energies, which are extrapolated from a Gaussian smearing of 0.2 eV. Each energy had a search for lower electronic states. rev-vdW-DF2's also tested for a magnet, and the other methods have spin only where it found one. Wavenumbers are with the slab held still, so by the reduced mass the stretch of a bond to one of its atoms is too low, by up to about half where that atom is much the lighter. Reactants and products are each at their lowest found, and apart, from runs that aren't among those timed here. Atoms count as bonded within 1.22 times the sum of their covalent radii plus 0.1 Å, and hollows of different stacking aren't told apart.", "search": "The learned potential PET-MAD began 32 scans, and refined the lowest, which it also tried at 24 other places. Another learned potential climbed from 32 copies of the lowest tops. DFT tried 3 of the lowest paths, and a lower one may exist. Moves between sites and conformers are taken to be faster than the step. One calculator jumped between all these structures, which is the likely cause of any warning on its trajectory's energy.", "known_errors": ["Against 15 barriers of small molecules on Ru, Rh, Ir and NiAl, derived from measurements (three are those of functionals that match molecular beams, one of them RPBE), the mean absolute error was 0.41 eV (46% of the mean size) in rev-vdW-DF2, 0.50 (55%) in r²SCAN+rVV10, 0.35 (39%) in optB88-vdW and 0.16 (18%) in RPBE. On average rev-vdW-DF2 put the 7 from the gas 0.56 eV (77%) too low, the 5 splittings on the surface 0.29 eV (31%) too low and the 3 recombinations 0.28 eV (22%) too high. In rev-vdW-DF2, 29 differences between them of over 0.2 eV (0.87 on average) were 58% off, and 86% had the right sign. So rev-vdW-DF2 missed our pass mark (0.2 eV and 25%, with differences under 50% off and 85% right in sign). RPBE met it. Trends between faces are barely tested. No measured case had a halogen, a precursor or a large ligand, or was on Mo or a silicide.", "In all 26 whole reactions that were checked against tabulated enthalpies (of metal halides, carbonyls and RuO₄), all four methods put the way from the gaseous precursor to the film too far uphill, by a mean 1.6 to 1.9 eV a molecule (47% to 57% of the mean size). Their spread doesn't show this error, and how it's shared among the steps is unknown.", "A random 162 steps were searched again on PET-MAD alone, about three times as hard and from another seed. In rev-vdW-DF2 its top was over 0.1 eV lower (about 14% of a typical barrier) in 24, and that much higher in 11. Only 10 of the lower ones were converged saddles that lead to the products, and those were at most 0.5 eV lower.", "As a test of the program alone, VASP made r²SCAN+rVV10 single points on the same structures for 1099 steps of smaller fragments without spin. Its barriers differed from our DFT code's by a mean 0.004 eV (0.6% of their mean size), and by at most 0.03."], "outcome": "The top is a saddle that was converged on DFT's forces, with a negative curvature along its mode. DFT relaxations from its two sides gave the structures before and after it. Those could stop at 0.05 eV/Å, so either may be a shelf and no true minimum.", "top_above_the_reactants_eV": {"rev-vdW-DF2": 1.9, "r²SCAN+rVV10": 2.32, "optB88-vdW": 1.87, "RPBE": 1.59, "range": "0.73 eV, 38% of their mean size (0.45 eV without RPBE)"}, "reaction_energy_eV": {"rev-vdW-DF2": 1.66, "r²SCAN+rVV10": 2.25, "optB88-vdW": 1.66, "RPBE": 1.43, "range": "0.82 eV, 47% of their mean size (0.59 eV without RPBE)", "signs": "agree"}, "rates": {"about": "By transition-state theory, at kT/h over the highest in free energy of the top and the two sides, with no tunnelling, diffusion or count of equivalent paths. Where two fragments meet, a constant is per site, and is to be multiplied by both coverages. The adsorbate's atoms vibrate harmonically on a rigid slab, with imaginary modes and those under 50 cm⁻¹ raised to that, which understates the entropy of what is loosely bound.", "°C": [200, 300, 400], "forward": {"rev-vdW-DF2_zero_point_change_to_the_top_eV": -0.05, "rev-vdW-DF2_prefactor_over_the_top_at_300_°C_per_s": "1.4e+15", "log10_rate_constant_per_s": {"rev-vdW-DF2": [-4.7, -1.1, 1.4], "r²SCAN+rVV10": [-9.4, -5.2, -2.2], "optB88-vdW": [-4.4, -0.9, 1.6], "RPBE": [-1.4, 1.6, 3.7], "range": [8.0, 6.8, 5.9], "range_without_RPBE": [5.0, 4.3, 3.8]}}, "backward": {"rev-vdW-DF2_zero_point_change_to_the_top_eV": 0.01, "rev-vdW-DF2_prefactor_over_the_top_at_300_°C_per_s": "1.3e+14", "log10_rate_constant_per_s": {"rev-vdW-DF2": [11.4, 11.9, 12.3], "r²SCAN+rVV10": [13.0, 13.1, 13.1], "optB88-vdW": [11.7, 12.2, 12.5], "RPBE": [12.3, 12.6, 12.9], "range": [1.6, 1.2, 0.8], "range_without_RPBE": [1.6, 1.2, 0.8]}}}, "in_rev-vdW-DF2": {"apart": {"Al(acac)Cl*": "Al to 4 Al and 1 Ru; O to 1 Al (×2); C to 1 Al", "AlCl*": "Al to 2 Al; Cl to 1 Al", "acac*": "O to 1 Al (×2); C to 1 Al (×2)"}, "along_the_path": {"before": {"eV_against_the_top_on_the_structures_mesh": -1.89, "parting_Al1–O15_Å": 1.85, "bonded": "Al to 4 Al and 1 Ru; O to 1 Al (×2); C to 1 Al"}, "top": {"eV_against_the_top_on_the_structures_mesh": 0.0, "parting_Al1–O15_Å": 3.17, "bonded": "Al to 1 Al; O to 1 Al (×2); Cl to 1 Al"}, "after": {"eV_against_the_top_on_the_structures_mesh": -0.25, "parting_Al1–O15_Å": 4.48, "bonded": "Al to 3 Al; O to 1 Al (×2); Cl to 1 Al"}}, "at_the_top": {"bonds_to_the_slab_Å": {"Al1–Al(s)": [2.66], "O7–Al(s)": [1.83], "O15–Al(s)": [1.84], "Cl16–Al(s)": [2.47]}, "own_bonds_Å": {"C2–C6": 1.5, "C6–O7": 1.28, "C6–C8": 1.41, "C8–C10": 1.4, "C10–C11": 1.5, "C10–O15": 1.29, "Al1–Cl16": 2.34}, "bader_charge_e": -1.61, "bader_charges_e": {"Al1": 0.44, "C2": 0.01, "C6": 0.76, "O7": -1.35, "C8": -0.06, "C10": 0.73, "C11": 0.01, "O15": -1.37, "Cl16": -0.92}, "work_function_eV": {"clean": 3.36, "with_it": 3.19}, "largest_move_of_a_slab_atom_Å": 0.17, "wavenumbers_cm-1": "51i 42 51 60 72 75 90 113 121 132 144 169 176 180 234 281 300 365 418 488 513 606 627 795 918 935 992 1005 1007 1015 1189 1244 1336 1338 1373 1405 1407 1413 1434 1470 1514 2899 2915 2970 2980 3044 3048 3101", "structure_Å": "Al1 0.00 0.00 2.55; C2 -5.30 -0.31 3.86; H3 -4.87 -1.30 4.09; H4 -6.18 -0.49 3.22; H5 -5.62 0.18 4.78; C6 -4.30 0.49 3.08; O7 -3.87 -0.07 2.01; C8 -3.90 1.76 3.54; H9 -4.40 2.12 4.45; C10 -2.90 2.58 3.01; C11 -2.59 3.91 3.64; H12 -2.73 4.70 2.88; H13 -3.22 4.13 4.51; H14 -1.53 3.94 3.93; O15 -2.16 2.25 2.00; Cl16 -1.26 -1.98 2.58; Al(s) 0.37 0.74 0.02; Al(s) -3.79 -0.08 0.17; Al(s) -2.12 2.37 0.17; Al(s) -1.30 -1.77 0.11"}}, "run_times": ["a search for a fragment's poses with the learned potential PET-MAD (100 atoms): 1,048 s on 16 vCPUs (AMD EPYC).", "a search for a step's saddles with the learned potential PET-MAD (100 atoms): 2,402 s on 16 vCPUs (AMD EPYC).", "rev-vdW-DF2 search for a saddle and its ends in our DFT code, with the learned potential PET-MAD choosing the steps, 2 runs (100 atoms): 481 to 833 s each on 16 vCPUs (AMD EPYC).", "rev-vdW-DF2 relaxation of a slab in our DFT code (84 atoms): 28 s on 16 vCPUs (AMD EPYC).", "rev-vdW-DF2 single point on a slab in our DFT code, with a search for lower electronic states, 3 runs (84 to 100 atoms): 16 to 222 s each on 16 vCPUs (AMD EPYC).", "r²SCAN+rVV10 single point on a slab in our DFT code, with a search for lower electronic states, 2 runs (84 to 100 atoms): 105 to 150 s each on 16 vCPUs (AMD EPYC).", "optB88-vdW single point on a slab in our DFT code, with a search for lower electronic states, 2 runs (84 to 100 atoms): 30 to 44 s each on 16 vCPUs (AMD EPYC).", "RPBE single point on a slab in our DFT code, with a search for lower electronic states, 2 runs (84 to 100 atoms): 25 to 39 s each on 16 vCPUs (AMD EPYC).", "searches for saddles and their ends with a learned potential, and not DFT (100 atoms): 44 s on one shared H100.", "rev-vdW-DF2 force constants of an adsorbate by finite differences in our DFT code, 3 runs (100 atoms): 341 to 712 s each on 16 vCPUs (AMD EPYC, Intel Xeon)."]}